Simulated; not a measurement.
{"formula": "SrB2S4", "space_group": "R-3", "property": "orbital make-up of the electronic states", "method": {"name": "r²SCAN, with Löwdin's projections of the states", "program": "our DFT code", "known_error": "In our tests on 61 crystals, our DFT code and VASP agreed within 0.05 eV on a centre and 1 point on a share nine times in ten, but another choice of orbitals often changes a share by 10 to 60% of itself, and typically moves a centre by 0.1 eV, or by 0.3 for an early metal's d and 0.7 for a metal's p."}, "notes": ["Our DFT code projects the states on free atoms' orbitals, made orthogonal by Löwdin's method, and our own script averages over energy, so counts and shares are approximate.", "A shell's centre is the mean energy of the middle 80% of its filled states, over all its element's atoms, and its marks are the means around their 10% and 90% points. Its count includes its share of the bonds, so a formally empty shell has one too.", "Energies are from the valence-band top, and states are counted down to −17 eV. A shell may have gaps between its marks, so its centre is a mean and needn't be a level. Weight in a distant band can pull a mark far out, and the centre too.", "The shares of the highest filled and the lowest empty state are means over any states that are degenerate with them. Those within 0.3 eV can differ, since a flatter band nearby can outweigh that state.", "The rest of the states lies in shells that aren't named, such as most elements' outer s, or in no orbital, as between the atoms. Most metals' empty p shells aren't projected on, so their neighbours' counts and shares take in part of that weight.", "The empty d shell of Sr is projected on for the shares, and not for the counts.", "The d shell of Sr is wide enough to take in part of the neighbours' states, so its weight in the filled states can be too high.", "The remaining notes are on the crystal's structure and ground state.", "A real form can lie above another if it is made at high pressure or temperature. DFT can also misrank two forms, as r²SCAN puts rutile above anatase, and hcp Co above bcc.", "The gap in r²SCAN is typically 20 to 30% too narrow, by our tests."], "structure": {"cell": {"a": 8.687, "c": 21.778}, "sites": [["Sr", "3a", 0, 0, 0], ["Sr", "6c", 0, 0, 0.1937], ["B", "18f", 0.0333, 0.2159, 0.5816], ["S", "18f", 0.0353, 0.2305, 0.4146], ["S", "18f", 0.0437, 0.28, 0.9072]], "relaxed_in": "r²SCAN", "starting_structure": "a measured one from the Crystallography Open Database"}, "values": {"filled_shells": {"B 2p": {"electrons_per_atom": 2.3, "centre_eV": null, "lower_mark_eV": null, "upper_mark_eV": -1.6}, "S 3p": {"electrons_per_atom": 4.6, "centre_eV": -2.03, "lower_mark_eV": -5.7, "upper_mark_eV": -0.3}}, "shares_within_0.3_eV_of_the_valence_band_top_percent": {"S 3p": 92, "Sr 4d": 4, "B 2p": 1, "the rest": 3}, "shares_within_0.3_eV_of_the_conduction_band_bottom_percent": {"B 2p": 61, "S 3p": 20, "Sr 4d": 10, "the rest": 10}, "shares_of_the_highest_filled_state_percent": {"S 3p": 97, "B 2p": 1, "the rest": 2}, "shares_of_the_lowest_empty_state_percent": {"B 2p": 58, "S 3p": 17, "Sr 4d": 13, "the rest": 11}}, "ground_state": {"method": "r²SCAN", "program": "our DFT code", "energy_above_hull_meV_per_atom": 13, "magnetic_order": "none"}, "notes_on_the_results": {"notes": ["Part of B 2p lies far down, among the s bands, which pull its lower mark down to −12.8 eV, and can pull its centre too, which comes out at −5.77 eV, so neither is given as a value.", "The remaining notes are on the crystal's structure and ground state.", "The crystal lies 13 meV per atom above another structure of this formula, a measured one (COD 4027828) in space group P2_1/c."]}, "run_times": {"this_property": ["Our DFT code, r²SCAN single point with density of states, 2 runs (21 atoms, 4×4×4 k-mesh, 8×8×8 k-mesh for the density of states): 23 to 24 s each on 16 vCPUs (AMD EPYC).", "Of these, the runs added for the analysis of the shells (methods run: r²SCAN) used 6.4 vCPU-minutes.", "Of these, the runs added for the analysis of the band edges (methods run: r²SCAN) used 6.1 vCPU-minutes.", "A calculation may also rest on runs that weren't added for it."]}}